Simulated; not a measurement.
{"formula": "KNi3(PO4)(P2O7)", "space_group": "P2_1/c", "property": "a calculation that gave no result", "of": {"calculation": "magnetocrystalline anisotropy", "settings": {"functional": "r2SCAN", "self-consistent": false}}, "method": {"name": "magnetocrystalline anisotropy, for the crystal as relaxed in r²SCAN+U (U = 2.4 eV on Ni)", "program": "dft"}, "notes": ["The remaining notes are on the crystal's structure and ground state.", "In our tests on oxides of divalent Mn or Ni, the gap in r²SCAN with a U was mostly too narrow, by up to 1.8 eV.", "r²SCAN+U can choose the wrong magnetic order, or give one to a crystal that really has none."], "caution": "The crystal's structure or ground state is in some doubt; see the notes after the results.", "structure": {"cell": {"a": 9.865, "b": 9.395, "c": 10.065, "beta": 119.95}, "sites": [["K", "4e", 0.0836, 0.2365, 0.0824], ["Ni", "4e", 0.2376, 0.6287, 0.8765], ["Ni", "4e", 0.4051, 0.1311, 0.8975], ["Ni", "4e", 0.4148, 0.6311, 0.2361], ["P", "4e", 0.0979, 0.5597, 0.2474], ["P", "4e", 0.2699, 0.5741, 0.5774], ["P", "4e", 0.3969, 0.1623, 0.5687], ["O", "4e", 0.0438, 0.5242, 0.8613], ["O", "4e", 0.0857, 0.7194, 0.2335], ["O", "4e", 0.1262, 0.52, 0.4188], ["O", "4e", 0.2407, 0.5212, 0.7009], ["O", "4e", 0.2483, 0.5085, 0.25], ["O", "4e", 0.2664, 0.2286, 0.4234], ["O", "4e", 0.2706, 0.7364, 0.5635], ["O", "4e", 0.3914, 0.5003, 0.0654], ["O", "4e", 0.4025, 0.2247, 0.715], ["O", "4e", 0.4177, 0.5036, 0.5845], ["O", "4e", 0.4475, 0.7295, 0.916]], "relaxed_in": "r²SCAN+U (U = 2.4 eV on Ni)", "starting_structure": "a measured one from the Crystallography Open Database"}, "ground_state": {"method": "r²SCAN+U", "program": "dft", "energy_above_hull_meV_per_atom": 0, "magnetic_order": "antiferromagnetic", "kind_of_order_is_decided_in_this_method": false}, "notes_on_the_results": {"notes": ["The anisotropy is not settled, since the spins' response to spin–orbit coupling comes out unstable. An unstable response may be the method's fault, or the calculated collinear order may be no minimum.", "The remaining notes are on the crystal's structure and ground state.", "The magnetic order is undecided, since the lowest states are too close to rank with confidence.", "The gap depends on the order: in r²SCAN+U and on the same k-points, another state, with a net moment of 2.0 μB per formula unit, has a gap that is 0.15 eV narrower."]}, "run_times": {"this_calculation": ["r²SCAN single point with force-theorem magnetic anisotropy, stopped by an error, 3 runs (72 atoms, 20 k-points, spin-polarised): 19 to 30 min each on 16 vCPUs (Intel Xeon), summing to 68 min."]}}